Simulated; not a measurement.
{"formula": "SrBiS2F", "space_group": "P4/nmm", "property": "point defect", "of": {"defect": "S on F's site"}, "method": {"name": "HSE06 supercell at one k-point, with the atoms held where r²SCAN+rVV10 left them after a search in PBEsol, and corrected for its size", "program": "VASP 6.6.1, with our DFT code for the band gap and the permittivities, our DFT code for the step to the valence-band top, and pydefect 0.10.1 for the correction", "known_error": "This sort of defect wasn't checked systematically, but donors' levels deeper than 0.1 eV were 0.3 eV from measured ones on average, and anion vacancies' 0.5 eV. Any check of this hybrid's levels against measurement, here or in the notes, used r²SCAN's step from the supercell's highest filled level to the valence-band top. None was repeated with the hybrid's own step, which is used here. That step is calculated in our DFT code, and is taken to be the same in VASP."}, "notes": ["A shallow level's depth isn't the hybrid's own, since the model takes its mass and permittivity from the study in r²SCAN.", "The remaining notes are on the crystal's structure and ground state.", "The ground state's two gaps alone don't show whether spin–orbit coupling has inverted the bands.", "Without spin–orbit coupling, the gap in r²SCAN+rVV10 of a compound of Pb, Bi or Po can be far wider than the real one, as it is in PbTe and Bi₂Te₃.", "With spin–orbit coupling a gap in r²SCAN+rVV10 is usually too narrow, unless the bands are inverted, so it needn't be nearer the real one than the gap without."], "caution": "Some of these results are doubtful; see the notes after them.", "values": {"host_band_gap_eV": 1.22, "stable_charges": [3, 2, 1, 0], "transition_levels": [{"charges": "+3/+2", "above_valence_band_eV": null, "below_conduction_band_eV": null}, {"charges": "+2/+1", "above_valence_band_eV": 1.1, "below_conduction_band_eV": 0.12}, {"charges": "+1/0", "above_valence_band_eV": 1.22, "below_conduction_band_eV": 0.0, "kind": "shallow donor"}]}, "structure": {"origin_choice": 2, "cell": {"a": 4.03, "c": 13.905}, "sites": [["Sr", "2c", 0.25, 0.25, 0.1031], ["Bi", "2c", 0.25, 0.25, 0.6315], ["S", "2c", 0.25, 0.25, 0.3891], ["S", "2c", 0.25, 0.25, 0.81], ["F", "2a", 0.75, 0.25, 0]], "relaxed_in": "r²SCAN+rVV10", "starting_structure": "a measured one from the Crystallography Open Database"}, "ground_state": {"method": "r²SCAN+rVV10", "program": "our DFT code", "energy_above_hull_meV_per_atom": 0, "magnetic_order": "none"}, "notes_on_the_results": {"notes": ["By its imaginary polar vibration the perfect crystal would distort at 0 K, and these numbers are for the undistorted form.", "Charges from +3 to −1 were calculated, in a supercell of 80 atoms whose images lie 11.4 Å apart. There, at one mean-value k-point, away from Γ, VASP relaxed 18 defect structures with PBEsol, and then, with r²SCAN+rVV10, the best at each charge that the defect held. A relaxation stops, often at its first step in the second functional, once it is predicted to gain under 4 meV more in the first or 8 meV in the second, and that gain is counted. One that runs out of steps may have up to 50 meV left. The size correction (after Kumagai and Oba) uses a static permittivity taken as 15 to over 200 by axis. In our DFT code's perturbation theory with r²SCAN a polar vibration is imaginary, at 76i cm⁻¹, so the crystal has no static permittivity of its own, and that vibration is taken as real and very soft.", "VASP then ran HSE06 on five of the defect's structures and on the perfect cell, with the atoms held. Those are the states that were stable in r²SCAN or might become so, and the hybrid hasn't tested any other charge. The valence-band top is the perfect cell's highest level, moved by HSE06's own step from its k-point to the true top, and the gap of 1.2 eV is HSE06's by our DFT code. These values leave out spin–orbit coupling, which narrows the ground state's gap by 0.51 eV. The step from the perfect cell's highest filled level to the valence-band top is 0.40 eV, by two HSE06 runs in our DFT code on r²SCAN+rVV10's structures: the perfect supercell at its one k-point, and the crystal's own cell on a k-mesh. Having only one k-point shifts that level, usually downwards through the exact exchange, and counting the step from it cancels that error.", "As the Fermi level rises through the gap, the defect's charge goes from +3 to +2, then +1, then 0. (+2/+1) lies 1.10 eV above the valence-band top and 0.12 eV below the conduction-band bottom. (+1/0) is shallow: no deeper state of its electron was found, and a hydrogen-like model with a calculated band mass of 0.24 free-electron masses binds it by under 0.01 eV. No negative state was found to be stable in the gap (though the crossing (+1/−1) lies only 0.02 eV inside the conduction band).", "At a charge of +1, it has 1 S at 2.08 Å and 2 F at 2.81 Å, where F had 4 Sr at 2.47 Å and 4 F at 2.85 Å (of which 4 Sr are now 2.69 to 3.36 Å away and 2 F are now 3.25 Å away), and lies 0.9 Å off the site. At a charge of +2, with one unpaired electron and 71% of the atoms' spin on two S, it has 1 S at 2.02 Å, where F had 4 Sr at 2.47 Å and 4 F at 2.85 Å (of which 4 Sr are now 2.91 to 5.61 Å away and 4 F are now 3.47 to 4.68 Å away), and lies 3.1 Å off the site, and one S atom has moved 1.2 Å away from the defect's site. At a charge of +3, it has 2 S at 2.07 Å, where F had 4 Sr at 2.47 Å and 4 F at 2.85 Å (of which 4 Sr are now 2.68 to 3.75 Å away and 4 F are now 3.13 to 3.24 Å away), and lies 1.6 Å off the site.", "At a charge of +2 it has moved so far that it is really an interstitial beside a vacancy. Only the nearest neighbours are listed, so longer bonds may be left out.", "At one or more charges, the potentials at the distant atoms, on which the correction for the supercell's size is aligned, disagree among themselves. So that correction is unusually uncertain there, and the values that it's likeliest to spoil aren't given."]}, "run_times": {"this_property": ["Our DFT code, r²SCAN single point, 2 runs (10 atoms): 7 s (36 k-points) and 11 s (243 k-points) on 4 vCPUs (AMD EPYC).", "Our DFT code, r²SCAN single point with band energies, 6 runs (10 atoms): from 6 s (36 k-points, bands at 8 k-points) to 10 s (147 k-points, bands at 4 k-points) on 4 vCPUs (AMD EPYC), summing to 48 s.", "Our DFT code, HSE06 single point with band energies (10 atoms, 98 k-points, bands at 1 k-point): 52 s on 16 vCPUs (AMD EPYC).", "Our DFT code, r²SCAN DFPT Γ-point phonons, permittivity and Born charges with their ground state (10 atoms, 128 k-points, 2,000-point k-mesh for the density and further k-points of its own for the field's response): 80 s on 16 vCPUs (AMD EPYC).", "pydefect, finite-size charge corrections, 23 runs: 3 to 5 s each on 4 vCPUs, summing to 80 s.", "Our DFT code, HSE06 single point of the perfect supercell for the step to the valence-band top (80 atoms, 1 k-point): 27 s on 16 vCPUs (Intel Xeon).", "Our DFT code, HSE06 single point with band edges for the step to the valence-band top (10 atoms, 72 k-points): 10 s on 16 vCPUs (Intel Xeon).", "Its runs, timed or not, include those on the perfect crystal, and the semilocal search for the defect's structures."]}}